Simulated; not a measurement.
{"subject": "Diffusion of Ti along the Σ7 (111) twist boundary of Cu (fcc)", "series": ["Solutes and the host's own atoms diffusing along the Σ7 (111) twist boundary of Cu (fcc), in which the moving element changes", "Diffusion of Ti along grain boundaries of Cu (fcc), in which the boundary changes", "Diffusion of Ti along the Σ7 (111) twist boundary of metals, in which the host changes"], "method": "Plane-wave PAW r²SCAN, at a cutoff of 450 eV, with no spin–orbit coupling, zero-point energy, tunnelling or entropy. The periodic cell has 273 sites and one defect, 11.6 Å from its images. Its size is fixed, as are the atoms at its second boundary, 14.6 Å away on one side and 12.5 Å on the other side. The perfect crystal's cell has 108 sites, and meshes that are about as dense. A learned potential proposed the defect's forms and the hops between them, some of several atoms at once, within about 4.5 Å of the boundary. An optimiser of ours then relaxed on r²SCAN's forces the forms that might be lowest, and the forms and saddles of the lowest routes, aiming at 0.03 eV/Å, on 4 k-points and with a Gaussian smearing of 0.25 eV. It passed by those of the host's hops that the potential, corrected by the case's DFT results, put about 0.3 eV or more under their route's top. Hops in which atoms pass from site to site in a ring round the cell were left out. Each relaxed hop was traced from end to end, in steps that move no atom by more than about 1 Å, so a short one may have no points but its ends and its top. No frequencies were calculated. Each energy is a single point on 20 k-points, with a search for lower electronic states, extrapolated from a smearing of 0.15 eV. There the program solves a few k-points and interpolates to the rest, and the search's trials take a coarser mesh. The other methods are such single points on r²SCAN's deciding structures, on 20 k-points, scaled to their own volume of Cu: PBEsol (360 eV, lengths × 0.9964) and RPBE (360 eV, lengths × 1.0269). Lengths, charges and moments are r²SCAN's. A route is a chain of hops that carries Ti on without end, at least partly along the named direction, and its migration barrier is its highest point over that defect's lowest form. A guest and its vacancy or extra atom travel together, within about half the cell's width, so routes on which they part are left out. Each activation energy counts from the lowest state in its own cell, so where the boundary binds the mover it can have a higher one than the crystal and still carry more. An activation energy adds the cost of forming that defect from the lowest state of Ti in the same cell, with the host's atoms taken from or given to the perfect crystal.", "known_errors": "In random cases without a gap, a second search, twice as hard and on another potential, changed the easiest direction's value by 0.03 eV on average (2% of the mean value), and by over 0.1 eV in 4 of 32, and the other direction's by 0.02 eV on average (1% of the mean value), and by over 0.1 eV in 3 of 32. In tests, mostly of metals' grain boundaries, a new search in a cell of about twice the area changed the easiest direction's value by 0.15 eV on average (8% of the mean value), and by over 0.1 eV in 7 of 12, and the other direction's by 0.13 eV on average (6% of the mean value), and by over 0.1 eV in 3 of 11. One ordered boundary or interface at 0 K isn't a real one, which is more disordered and has many routes.", "lab_check": "This sort missed its lab check, of activation energies in metals. Differences between guests in one metal were off by 0.41 eV, or 148% of their measured size. Differences between metals' self-diffusion were off by 0.50 eV, or 54% of their measured size. Most guests' measurements are of the triple product, which includes segregation, and were compared with the route's top over the guest in the perfect crystal. The median of three of our higher-energy boundaries stood for a polycrystal. Each was taken in its easiest direction, though a real polycrystal needs the harder ones too.", "clean_boundary": {"method": "r²SCAN", "crystal": "fcc", "sigma": 7, "disorientation_deg": 38.21, "energy_J_m2": 0.41, "excess_volume_A": 0.11, "work_of_separation_J_m2": 2.73, "roomiest_hole_radius_A": 1.83, "roomiest_hole_radius_in_the_bulk_A": 1.79, "repeat_in_coincidence_cells": 1, "found_by": "A search of 3,445 trials on interatomic potentials, ranked by the learned PET-MAD, varied the grains' slide, the boundary's number of atoms and its repeat, at the crystal's composition. r²SCAN relaxed the lowest candidates, and this is the lowest of those that ended soundly, or the simplest that ties with it. Another form lies within 3% of its energy."}, "in_the_perfect_crystal": [{"defect": "Ti on a site", "searched": {"PET-MAD": {"starts": 5, "forms": 1}, "r²SCAN": {"forms": 1}}, "forms": [{"form": "A", "Ti": {"neighbours_A": {"Cu": [2.57, 2.57, 2.57, 2.57, 2.57, 2.57, 2.57, 2.57, 2.57, 2.57, 2.57, 2.58]}, "next_atom_beyond_those_A": 3.57, "Voronoi_volume_A3": 12.0, "from_the_nearest_Cu_site_A": 0.0, "Bader_charge_e": 1.39, "moment_muB": 0.0}, "over_the_lowest_form_eV": {"r²SCAN": 0.0}}], "lowest_form_over_the_lowest_state_of_Ti_here_eV": {"r²SCAN": 0.0, "PBEsol": 0.0, "RPBE": 0.0}}, {"defect": "Ti in place of Cu, with one Cu vacancy", "searched": {"PET-MAD": {"starts": 20, "forms": 7, "paths": 17}, "r²SCAN": {"forms": 7, "paths": 2, "further_tops_looked_at": 5}}, "forms": [{"form": "A", "Ti": {"neighbours_A": {"Cu": [2.57, 2.57, 2.57, 2.57, 2.57, 2.57, 2.57, 2.57, 2.58, 2.58, 2.58, 2.58]}, "next_atom_beyond_those_A": 3.56, "Voronoi_volume_A3": 12.1, "from_the_nearest_Cu_site_A": 0.0, "Bader_charge_e": 1.39, "moment_muB": 0.0}, "emptiest_Cu_site_before_it_was_emptied": {"neighbours_A": {"Cu": [2.53, 2.53, 2.53, 2.53, 2.53, 2.53, 2.53, 2.53, 2.53, 2.53, 2.53, 2.53]}, "next_atom_beyond_those_A": 3.58, "Voronoi_volume_A3": 11.4}, "nearest_atom_to_that_site_now_A": 2.48, "Ti_to_that_A": 6.69, "over_the_lowest_form_eV": {"r²SCAN": 0.0}}, {"form": "B", "Ti": {"neighbours_A": {"Cu": [2.52, 2.53, 2.53, 2.53, 2.56, 2.56, 2.63, 2.63, 2.63, 2.63, 2.67]}, "next_atom_beyond_those_A": 3.39, "Voronoi_volume_A3": 13.3, "from_the_nearest_Cu_site_A": 0.17, "Bader_charge_e": 1.39, "moment_muB": 0.0}, "emptiest_Cu_site_before_it_was_emptied": {"neighbours_A": {"Cu": [2.53, 2.53, 2.53, 2.53, 2.53, 2.53, 2.53, 2.53, 2.53, 2.53, 2.53, 2.53]}, "next_atom_beyond_those_A": 3.58, "Voronoi_volume_A3": 11.4}, "nearest_atom_to_that_site_now_A": 2.36, "Ti_to_that_A": 2.36, "over_the_lowest_form_eV": {"r²SCAN": 0.01}}, {"form": "C", "Ti": {"neighbours_A": {"Cu": [2.57, 2.57, 2.57, 2.57, 2.57, 2.57, 2.57, 2.57, 2.57, 2.57, 2.58, 2.58]}, "next_atom_beyond_those_A": 3.56, "Voronoi_volume_A3": 12.0, "from_the_nearest_Cu_site_A": 0.0, "Bader_charge_e": 1.38, "moment_muB": 0.0}, "emptiest_Cu_site_before_it_was_emptied": {"neighbours_A": {"Cu": [2.53, 2.53, 2.53, 2.53, 2.53, 2.53, 2.53, 2.53, 2.53, 2.53, 2.53, 2.53]}, "next_atom_beyond_those_A": 3.58, "Voronoi_volume_A3": 11.4}, "nearest_atom_to_that_site_now_A": 2.49, "Ti_to_that_A": 5.65, "over_the_lowest_form_eV": {"r²SCAN": 0.05}}, {"form": "D", "Ti": {"neighbours_A": {"Cu": [2.56, 2.56, 2.57, 2.57, 2.57, 2.57, 2.57, 2.57, 2.57, 2.57, 2.57, 2.57]}, "next_atom_beyond_those_A": 3.56, "Voronoi_volume_A3": 12.0, "from_the_nearest_Cu_site_A": 0.01, "Bader_charge_e": 1.38, "moment_muB": 0.0}, "emptiest_Cu_site_before_it_was_emptied": {"neighbours_A": {"Cu": [2.53, 2.53, 2.53, 2.53, 2.53, 2.53, 2.53, 2.53, 2.53, 2.53, 2.53, 2.53]}, "next_atom_beyond_those_A": 3.58, "Voronoi_volume_A3": 11.4}, "nearest_atom_to_that_site_now_A": 2.49, "Ti_to_that_A": 3.58, "over_the_lowest_form_eV": {"r²SCAN": 0.07}}], "lowest_form_over_the_lowest_state_of_Ti_here_eV": {"r²SCAN": 1.14, "PBEsol": 1.23, "RPBE": 0.98}, "main_hops": [{"hop": 1, "between_forms": ["B", "B"], "atoms_that_move_A": [["Ti", 2.19]], "Ti_at_the_top": {"neighbours_A": {"Cu": [2.41, 2.41, 2.41, 2.41, 2.75, 2.75, 2.75, 2.76]}, "next_atom_beyond_those_A": 3.28, "Voronoi_volume_A3": 14.9, "Bader_charge_e": 1.4, "moment_muB": 0.33}, "top_over_its_two_ends_eV": {"r²SCAN": [0.57, 0.57]}, "top_over_the_lowest_form_eV": {"r²SCAN": 0.57}}, {"hop": 2, "between_forms": ["D", "B"], "atoms_that_move_A": [["Cu", 2.42]], "Cu_at_the_top": {"neighbours_A": {"Cu": [2.33, 2.33, 2.35, 2.35, 2.67, 2.74, 2.76], "Ti": [2.69]}, "next_atom_beyond_those_A": 3.25, "Voronoi_volume_A3": 14.4, "Bader_charge_e": -0.02, "moment_muB": 0.0}, "top_over_its_two_ends_eV": {"r²SCAN": [0.67, 0.73]}, "top_over_the_lowest_form_eV": {"r²SCAN": 0.74}}], "lowest_route_in_any_direction": {"hops_in_a_repeat": 5, "repeat_A": 2.53, "highest_hop": 2, "migration_barrier_eV": {"r²SCAN": 0.74, "PBEsol": 0.74, "RPBE": 0.63}}}, {"defect": "Ti as an interstitial, or on a site beside an interstitial Cu atom", "not_calculated": "The learned potential put this defect's forms, and any routes that it found, over 1 eV above another's."}], "at_the_boundary": [{"defect": "Ti on a site", "searched": {"PET-MAD": {"starts": 44, "forms": 28}, "r²SCAN": {"forms": 26}}, "forms": [{"form": "A", "Ti": {"height_A": 0.97, "neighbours_A": {"Cu": [2.39, 2.55, 2.55, 2.61, 2.61, 2.62, 2.62, 2.62, 2.63, 2.66, 2.86, 3.01]}, "next_atom_beyond_those_A": 3.13, "Voronoi_volume_A3": 12.8, "from_the_nearest_Cu_site_A": 0.16, "Bader_charge_e": 1.4, "moment_muB": -0.0}, "over_the_lowest_form_eV": {"r²SCAN": 0.0}}, {"form": "B", "Ti": {"height_A": 1.02, "neighbours_A": {"Cu": [2.54, 2.56, 2.56, 2.56, 2.58, 2.59, 2.6, 2.6, 2.6, 2.61, 2.61, 2.62]}, "next_atom_beyond_those_A": 3.59, "Voronoi_volume_A3": 12.2, "from_the_nearest_Cu_site_A": 0.03, "Bader_charge_e": 1.38, "moment_muB": 0.0}, "over_the_lowest_form_eV": {"r²SCAN": 0.04}}, {"form": "C", "Ti": {"height_A": 3.11, "neighbours_A": {"Cu": [2.55, 2.56, 2.56, 2.56, 2.57, 2.57, 2.58, 2.59, 2.59, 2.59, 2.6, 2.6]}, "next_atom_beyond_those_A": 3.45, "Voronoi_volume_A3": 12.1, "from_the_nearest_Cu_site_A": 0.03, "Bader_charge_e": 1.39, "moment_muB": 0.0}, "over_the_lowest_form_eV": {"r²SCAN": 0.09}}], "lowest_form_over_the_lowest_state_of_Ti_here_eV": {"r²SCAN": 0.0, "PBEsol": 0.0, "RPBE": 0.0}}, {"defect": "Ti in place of Cu, with one Cu vacancy", "searched": {"PET-MAD": {"starts": 326, "forms": 303, "paths": 602}, "r²SCAN": {"forms": 10, "paths": 7, "further_tops_looked_at": 9}}, "forms": [{"form": "A", "Ti": {"height_A": 0.02, "neighbours_A": {"Cu": [2.68, 2.69, 2.71, 2.72, 2.73, 2.73, 2.76, 2.77, 2.78, 2.78, 2.8, 2.81, 3.34, 3.38, 3.38, 3.42, 3.42, 3.46]}, "next_atom_beyond_those_A": 4.21, "Voronoi_volume_A3": 15.3, "from_the_nearest_Cu_site_A": 1.16, "Bader_charge_e": 1.46, "moment_muB": 0.0}, "emptiest_Cu_site_before_it_was_emptied": {"height_A": 1.14, "neighbours_A": {"Cu": [2.35, 2.48, 2.48, 2.49, 2.5, 2.53, 2.54, 2.55, 2.57, 2.58]}, "next_atom_beyond_those_A": 2.98, "Voronoi_volume_A3": 11.9}, "nearest_atom_to_that_site_now_A": 1.19, "Ti_to_that_A": 1.19, "over_the_lowest_form_eV": {"r²SCAN": 0.0}}, {"form": "B", "Ti": {"height_A": 0.02, "neighbours_A": {"Cu": [2.66, 2.68, 2.7, 2.71, 2.71, 2.74, 2.77, 2.77, 2.78, 2.8, 2.81, 2.83, 3.33, 3.36, 3.37, 3.43, 3.44, 3.47]}, "next_atom_beyond_those_A": 4.19, "Voronoi_volume_A3": 15.3, "from_the_nearest_Cu_site_A": 1.16, "Bader_charge_e": 1.46, "moment_muB": 0.0}, "emptiest_Cu_site_before_it_was_emptied": {"height_A": 1.12, "neighbours_A": {"Cu": [2.35, 2.47, 2.48, 2.49, 2.5, 2.54, 2.54, 2.55, 2.57, 2.58, 2.85]}, "next_atom_beyond_those_A": 3.15, "Voronoi_volume_A3": 11.8}, "nearest_atom_to_that_site_now_A": 1.2, "Ti_to_that_A": 1.2, "over_the_lowest_form_eV": {"r²SCAN": 0.07}}, {"form": "C", "Ti": {"height_A": 1.06, "neighbours_A": {"Cu": [2.5, 2.52, 2.53, 2.54, 2.55, 2.56, 2.58, 2.58, 2.61, 2.67, 2.8, 2.85]}, "next_atom_beyond_those_A": 3.5, "Voronoi_volume_A3": 12.6, "from_the_nearest_Cu_site_A": 0.09, "Bader_charge_e": 1.38, "moment_muB": -0.0}, "emptiest_Cu_site_before_it_was_emptied": {"height_A": 1.12, "neighbours_A": {"Cu": [2.35, 2.46, 2.48, 2.5, 2.5, 2.54, 2.54, 2.54, 2.57, 2.59]}, "next_atom_beyond_those_A": 2.89, "Voronoi_volume_A3": 11.8}, "nearest_atom_to_that_site_now_A": 1.5, "Ti_to_that_A": 2.63, "host_atoms_well_off_their_sites": 1, "over_the_lowest_form_eV": {"r²SCAN": 0.82}}, {"form": "D", "Ti": {"height_A": 1.03, "neighbours_A": {"Cu": [2.43, 2.51, 2.54, 2.55, 2.56, 2.61, 2.61, 2.63, 2.67, 2.69, 2.91, 3.01]}, "next_atom_beyond_those_A": 3.52, "Voronoi_volume_A3": 13.2, "from_the_nearest_Cu_site_A": 0.17, "Bader_charge_e": 1.39, "moment_muB": -0.0}, "emptiest_Cu_site_before_it_was_emptied": {"height_A": 1.07, "neighbours_A": {"Cu": [2.42, 2.47, 2.47, 2.49, 2.52, 2.55, 2.55, 2.56, 2.56, 2.57, 2.59]}, "next_atom_beyond_those_A": 2.98, "Voronoi_volume_A3": 11.7}, "nearest_atom_to_that_site_now_A": 2.11, "Ti_to_that_A": 2.55, "over_the_lowest_form_eV": {"r²SCAN": 1.03}}], "lowest_form_over_the_lowest_state_of_Ti_here_eV": {"r²SCAN": 0.06, "PBEsol": 0.1, "RPBE": 0.08}, "main_hops": [{"hop": 1, "between_forms": ["one that isn't listed", "B"], "atoms_that_move_A": [["Cu", 2.57], ["Ti", 1.14]], "Ti_at_the_top": {"height_A": 0.94, "neighbours_A": {"Cu": [2.4, 2.53, 2.55, 2.59, 2.59, 2.62, 2.63, 2.65, 2.66, 2.67, 2.87, 2.95]}, "next_atom_beyond_those_A": 3.25, "Voronoi_volume_A3": 12.9, "Bader_charge_e": 1.4, "moment_muB": -0.0}, "top_over_the_lowest_form_eV": {"r²SCAN": 1.38}}, {"hop": 2, "between_forms": ["one that isn't listed", "C"], "atoms_that_move_A": [["Cu", 2.34], ["Cu", 2.13], ["Cu", 1.53], ["Cu", 1.43]], "Cu_at_the_top": {"height_A": 1.09, "neighbours_A": {"Cu": [2.34, 2.36, 2.38, 2.44, 2.58, 2.68, 2.72], "Ti": [2.57]}, "next_atom_beyond_those_A": 3.12, "Voronoi_volume_A3": 14.0, "Bader_charge_e": -0.07, "moment_muB": 0.0}, "top_over_the_lowest_form_eV": {"r²SCAN": 1.39}}, {"hop": 3, "between_forms": ["C", "D"], "atoms_that_move_A": [["Ti", 2.59], ["Cu", 0.97]], "Ti_at_the_top": {"height_A": 1.06, "neighbours_A": {"Cu": [2.4, 2.43, 2.45, 2.5, 2.6, 2.66, 2.74, 2.75]}, "next_atom_beyond_those_A": 3.08, "Voronoi_volume_A3": 14.6, "Bader_charge_e": 1.4, "moment_muB": -0.0}, "top_over_its_two_ends_eV": {"r²SCAN": [0.59, 0.38]}, "top_over_the_lowest_form_eV": {"r²SCAN": 1.41}}], "lowest_route_along_[3-2-1]": {"hops_in_a_repeat": 9, "repeat_A": {"[3-2-1]": 3.34, "[14-5]": 5.79}, "highest_hop": 3, "migration_barrier_eV": {"r²SCAN": 1.41, "PBEsol": 1.43, "RPBE": 1.23}}, "lowest_route_along_[14-5]": {"hops_in_a_repeat": 9, "repeat_A": {"[3-2-1]": 3.34, "[14-5]": 5.79}, "highest_hop": 3, "migration_barrier_eV": {"r²SCAN": 1.41, "PBEsol": 1.43, "RPBE": 1.23}}}, {"defect": "Ti as an interstitial, or on a site beside an interstitial Cu atom", "not_calculated": "The learned potential put this defect's forms, and any routes that it found, over 1 eV above another's."}], "result": {"in the perfect crystal": {"carried_in_r²SCAN_by": "Ti in place of Cu, with one Cu vacancy", "activation_energy_eV": {"r²SCAN": 1.87, "PBEsol": 1.97, "RPBE": 1.62}}, "along [3-2-1]": {"carried_in_r²SCAN_by": "Ti in place of Cu, with one Cu vacancy", "activation_energy_eV": {"r²SCAN": 1.47, "PBEsol": 1.53, "RPBE": 1.3}}, "along [14-5]": {"carried_in_r²SCAN_by": "Ti in place of Cu, with one Cu vacancy", "activation_energy_eV": {"r²SCAN": 1.47, "PBEsol": 1.53, "RPBE": 1.3}}, "segregation_energy_eV_negative_if_bound": {"r²SCAN": -0.22, "PBEsol": -0.21, "RPBE": -0.16}, "easiest_top_over_the_lowest_state_in_the_perfect_crystal_eV": {"r²SCAN": 1.25, "PBEsol": 1.33, "RPBE": 1.14}, "easiest_direction_less_the_perfect_crystal_eV": {"r²SCAN": -0.4, "PBEsol": -0.44, "RPBE": -0.31}, "agreement": "The methods agree on the sign. In r²SCAN, PBEsol and RPBE the activation energy is lower along the boundary. They span 0.13 eV, or 30% of the largest.", "with_the_segregation_energy_counted": {"about": "That difference plus the segregation energy is the change in the activation energy of the flux of Ti, while it's dilute and in equilibrium with the perfect crystal. A strongly bound one soon fills its sites, and then gains less.", "easiest_direction_less_the_perfect_crystal_eV": {"r²SCAN": -0.62, "PBEsol": -0.65, "RPBE": -0.48}, "agreement": "The methods agree on the sign. In r²SCAN, PBEsol and RPBE that flux has a lower activation energy along the boundary. They span 0.17 eV, or 26% of the largest."}, "log10_rates": {"about": "The common logarithm of (kT/h) exp(−E/kT), per second, with that activation energy as E. The prefactor is assumed, and entropies and correlation are left out, so it may be off by a few powers of ten.", "at_100_C": {"easiest direction": {"r²SCAN": -7.0, "PBEsol": -7.8, "RPBE": -4.7, "spread": 3.1}, "perfect crystal": {"r²SCAN": -12.4, "PBEsol": -13.7, "RPBE": -9.0, "spread": 4.7}}, "at_400_C": {"easiest direction": {"r²SCAN": 2.1, "PBEsol": 1.7, "RPBE": 3.4, "spread": 1.7}, "perfect crystal": {"r²SCAN": -0.9, "PBEsol": -1.6, "RPBE": 1.0, "spread": 2.6}}}}, "structures": {"of": "Ti in place of Cu, with one Cu vacancy, at the boundary, relaxed in r²SCAN", "cell_A": [[10.0342, 5.7932, 0.0], [-10.0342, 5.7932, 0.0], [0.9193, 1.8469, 27.0566]], "boundary_at_z_A": 13.53, "symbols": "Cu Cu Cu Cu Cu Cu Cu Cu Cu Cu Cu Cu Cu Cu Cu Cu Cu Cu Cu Cu Cu Cu Cu Cu Cu Cu Cu Cu Cu Cu Cu Cu Cu Cu Cu Cu Cu Cu Cu Cu Cu Cu Cu Cu Cu Cu Cu Cu Cu Cu Cu Cu Cu Cu Cu Cu Cu Cu Cu Cu Cu Cu Cu Cu Cu Cu Cu Cu Cu Cu Cu Cu Cu Cu Cu Cu Cu Cu Cu Cu Cu Cu Cu Cu Cu Cu Cu Cu Cu Cu Cu Cu Cu Cu Cu Cu Cu Cu Cu Cu Cu Cu Cu Cu Cu Cu Cu Cu Cu Cu Cu Cu Cu Cu Cu Cu Cu Cu Cu Cu Cu Cu Cu Cu Cu Cu Cu Cu Cu Cu Cu Cu Cu Cu Cu Cu Cu Cu Cu Cu Cu Cu Cu Cu Cu Cu Cu Cu Cu Cu Cu Cu Cu Cu Cu Cu Cu Cu Cu Cu Cu Cu Cu Cu Cu Cu Cu Cu Cu Cu Cu Cu Cu Cu Cu Cu Cu Cu Cu Cu Cu Cu Cu Cu Cu Cu Cu Cu Cu Cu Cu Cu Cu Cu Cu Cu Cu Cu Cu Cu Cu Cu Cu Cu Cu Cu Cu Cu Cu Cu Cu Cu Cu Cu Cu Cu Cu Cu Cu Cu Cu Cu Cu Cu Cu Cu Cu Cu Cu Cu Cu Cu Cu Cu Cu Cu Cu Cu Cu Cu Cu Cu Cu Cu Cu Cu Cu Cu Cu Cu Cu Cu Cu Cu Cu Cu Cu Cu Cu Cu Cu Cu Cu Cu Cu Cu Cu Cu Cu Cu Cu Ti", "lowest_form_A": [[2.63, 9.51, 0.02], [-1.21, 6.23, 0.03], [-1.62, 8.68, 0.04], [0.7, 7.83, 0.04], [3.05, 7.07, 0.09], [0.29, 10.39, 0.09], [4.54, 11.11, 0.11], [2.14, 7.75, 24.89], [0.64, 11.78, 24.91], [4.57, 8.46, 24.91], [4.97, 11.02, 24.96], [2.66, 10.17, 24.96], [3.07, 12.63, 24.96], [0.22, 9.35, 24.98], [5.98, 3.72, 0.02], [2.14, 0.43, 0.03], [1.72, 2.89, 0.04], [4.04, 2.04, 0.04], [6.39, 1.28, 0.09], [3.64, 4.6, 0.09], [7.89, 5.32, 0.11], [5.48, 1.95, 24.89], [3.98, 5.99, 24.91], [7.92, 2.67, 24.91], [8.32, 5.23, 24.96], [6.0, 4.37, 24.96], [6.42, 6.84, 24.96], [3.56, 3.55, 24.98], [9.32, 9.51, 0.02], [5.48, 6.23, 0.03], [5.07, 8.68, 0.04], [7.38, 7.83, 0.04], [9.74, 7.07, 0.09], [6.98, 10.39, 0.09], [11.24, 11.11, 0.11], [8.83, 7.75, 24.89], [7.33, 11.78, 24.91], [11.26, 8.46, 24.91], [11.66, 11.02, 24.96], [9.34, 10.17, 24.96], [9.76, 12.63, 24.96], [6.91, 9.35, 24.98], [1.2, 9.21, 2.11], [3.59, 8.4, 2.12], [3.09, 10.87, 2.12], [-0.71, 7.56, 2.12], [-2.63, 5.92, 2.14], [1.67, 6.73, 2.14], [5.51, 10.04, 2.14], [1.67, 10.57, 4.19], [2.16, 8.09, 4.19], [-2.15, 7.26, 4.19], [4.06, 9.75, 4.19], [0.24, 6.43, 4.19], [-0.23, 8.91, 4.19], [5.97, 11.4, 4.2], [2.15, 11.92, 6.27], [2.63, 9.45, 6.26], [3.11, 6.96, 6.25], [-1.68, 8.62, 6.25], [0.24, 10.27, 6.26], [0.72, 7.79, 6.26], [4.54, 11.1, 6.27], [0.72, 11.62, 8.35], [3.1, 10.8, 8.35], [3.58, 8.32, 8.31], [5.5, 9.97, 8.32], [-0.72, 7.48, 8.31], [1.19, 9.15, 8.34], [1.68, 6.66, 8.31], [-2.17, 7.19, 10.36], [1.68, 10.51, 10.45], [5.98, 11.31, 10.38], [4.07, 9.68, 10.38], [3.56, 12.15, 10.46], [-0.26, 8.82, 10.38], [2.14, 8.01, 10.38], [3.08, 6.81, 12.43], [0.26, 10.13, 12.43], [2.67, 9.36, 12.43], [-1.75, 8.54, 12.45], [4.56, 11.04, 12.46], [0.7, 7.74, 12.46], [4.01, 9.99, 14.57], [1.61, 9.2, 14.57], [4.55, 12.47, 14.6], [-0.67, 8.33, 14.59], [-0.26, 10.9, 14.6], [3.61, 7.57, 14.62], [-1.2, 9.71, 16.65], [3.08, 8.89, 16.66], [3.55, 11.36, 16.6], [0.71, 8.05, 16.66], [5.97, 12.2, 16.68], [-1.67, 7.23, 16.69], [1.19, 10.55, 16.61], [4.52, 8.58, 18.73], [5.0, 11.06, 18.72], [2.14, 7.75, 18.74], [2.61, 10.24, 18.71], [3.09, 12.71, 18.71], [0.23, 9.41, 18.72], [0.71, 11.89, 18.71], [3.57, 7.45, 20.8], [4.04, 9.94, 20.79], [4.52, 12.42, 20.8], [1.66, 9.11, 20.8], [2.13, 11.58, 20.79], [-0.73, 8.29, 20.8], [-0.25, 10.76, 20.8], [3.1, 8.82, 22.86], [5.94, 12.13, 22.86], [1.65, 12.93, 22.86], [3.56, 11.3, 22.87], [0.68, 7.99, 22.88], [1.18, 10.45, 22.88], [-1.2, 9.65, 22.88], [4.55, 3.41, 2.11], [6.94, 2.61, 2.12], [6.44, 5.08, 2.12], [2.63, 1.76, 2.13], [0.72, 0.13, 2.14], [5.01, 0.94, 2.14], [8.86, 4.24, 2.14], [5.01, 4.78, 4.18], [5.5, 2.29, 4.19], [1.2, 1.47, 4.2], [7.41, 3.95, 4.19], [3.58, 0.64, 4.2], [3.11, 3.12, 4.19], [9.32, 5.61, 4.2], [5.49, 6.13, 6.25], [5.97, 3.65, 6.26], [6.45, 1.16, 6.26], [1.68, 2.82, 6.27], [3.58, 4.47, 6.26], [4.06, 1.99, 6.27], [7.88, 5.3, 6.26], [4.06, 5.83, 8.31], [6.45, 5.01, 8.32], [6.92, 2.52, 8.32], [8.83, 4.17, 8.32], [2.62, 1.68, 8.36], [4.53, 3.34, 8.33], [5.01, 0.86, 8.34], [1.2, 1.37, 10.45], [5.01, 4.7, 10.37], [9.32, 5.51, 10.38], [7.4, 3.88, 10.38], [6.94, 6.37, 10.38], [3.09, 3.04, 10.4], [5.48, 2.22, 10.41], [5.5, 6.11, 12.37], [6.4, 1.05, 12.44], [3.62, 4.35, 12.44], [6.0, 3.61, 12.45], [1.62, 2.72, 12.49], [7.9, 5.26, 12.46], [4.02, 1.94, 12.49], [7.38, 4.16, 14.58], [4.96, 3.36, 14.6], [7.88, 6.66, 14.6], [2.67, 2.56, 14.63], [3.07, 5.1, 14.62], [6.98, 1.76, 14.62], [5.48, 5.81, 14.69], [2.14, 3.91, 16.67], [6.44, 3.09, 16.67], [6.93, 5.55, 16.68], [4.06, 2.24, 16.68], [9.31, 6.41, 16.67], [1.67, 1.41, 16.62], [4.51, 4.72, 16.69], [7.88, 2.79, 18.74], [8.36, 5.27, 18.74], [5.48, 1.96, 18.74], [5.96, 4.44, 18.74], [6.43, 6.92, 18.74], [3.57, 3.6, 18.75], [4.05, 6.09, 18.75], [6.91, 1.66, 20.8], [7.4, 4.15, 20.81], [7.86, 6.63, 20.8], [5.0, 3.31, 20.81], [5.48, 5.79, 20.81], [2.61, 2.48, 20.8], [3.09, 4.96, 20.81], [6.45, 3.02, 22.86], [9.29, 6.33, 22.86], [5.0, 7.14, 22.86], [6.91, 5.5, 22.88], [4.03, 2.19, 22.88], [4.53, 4.66, 22.88], [2.14, 3.85, 22.89], [7.9, 9.21, 2.11], [10.28, 8.4, 2.12], [9.78, 10.87, 2.12], [5.98, 7.56, 2.12], [4.06, 5.92, 2.13], [8.36, 6.73, 2.14], [12.2, 10.04, 2.14], [8.36, 10.57, 4.19], [8.85, 8.09, 4.19], [4.54, 7.27, 4.19], [10.76, 9.74, 4.19], [6.93, 6.43, 4.19], [6.46, 8.91, 4.19], [12.66, 11.4, 4.2], [8.84, 11.92, 6.25], [9.32, 9.44, 6.26], [9.8, 6.96, 6.27], [5.02, 8.62, 6.25], [6.93, 10.26, 6.25], [7.41, 7.78, 6.25], [11.23, 11.1, 6.26], [7.4, 11.62, 8.31], [9.8, 10.79, 8.32], [10.28, 8.31, 8.34], [12.18, 9.96, 8.32], [5.97, 7.49, 8.31], [7.89, 9.13, 8.32], [8.37, 6.66, 8.32], [4.52, 7.2, 10.36], [8.37, 10.49, 10.37], [12.66, 11.31, 10.38], [10.76, 9.67, 10.4], [10.28, 12.16, 10.37], [6.45, 8.84, 10.38], [8.85, 8.01, 10.41], [8.84, 11.9, 12.37], [9.78, 6.81, 12.45], [7.0, 10.16, 12.43], [9.37, 9.38, 12.46], [4.97, 8.56, 12.45], [11.24, 11.05, 12.46], [7.39, 7.76, 12.48], [10.73, 9.97, 14.59], [8.27, 9.17, 14.6], [11.23, 12.45, 14.59], [6.0, 8.3, 14.6], [6.39, 10.87, 14.61], [10.29, 7.57, 14.62], [8.82, 11.6, 14.69], [5.47, 9.7, 16.65], [9.77, 8.89, 16.67], [10.28, 11.35, 16.69], [7.39, 8.04, 16.68], [12.65, 12.2, 16.68], [5.0, 7.22, 16.69], [7.85, 10.52, 16.69], [11.21, 8.57, 18.72], [11.7, 11.06, 18.75], [8.82, 7.75, 18.74], [9.3, 10.23, 18.75], [9.79, 12.72, 18.74], [6.9, 9.4, 18.74], [7.39, 11.89, 18.75], [10.26, 7.45, 20.79], [10.74, 9.93, 20.8], [11.21, 12.42, 20.81], [8.34, 9.1, 20.81], [8.82, 11.59, 20.81], [5.95, 8.28, 20.81], [6.43, 10.76, 20.8], [9.79, 8.81, 22.86], [12.64, 12.12, 22.86], [8.34, 12.94, 22.86], [10.26, 11.29, 22.87], [7.37, 7.98, 22.88], [7.87, 10.45, 22.88], [5.48, 9.65, 22.88], [2.14, 11.75, 13.51]], "top_of_the_easiest_route_A": [[2.63, 9.51, 0.02], [-1.21, 6.23, 0.03], [-1.62, 8.68, 0.04], [0.7, 7.83, 0.04], [3.05, 7.07, 0.09], [0.29, 10.39, 0.09], [4.54, 11.11, 0.11], [2.14, 7.75, 24.89], [0.64, 11.78, 24.91], [4.57, 8.46, 24.91], [4.97, 11.02, 24.96], [2.66, 10.17, 24.96], [3.07, 12.63, 24.96], [0.22, 9.35, 24.98], [5.98, 3.72, 0.02], [2.14, 0.43, 0.03], [1.72, 2.89, 0.04], [4.04, 2.04, 0.04], [6.39, 1.28, 0.09], [3.64, 4.6, 0.09], [7.89, 5.32, 0.11], [5.48, 1.95, 24.89], [3.98, 5.99, 24.91], [7.92, 2.67, 24.91], [8.32, 5.23, 24.96], [6.0, 4.37, 24.96], [6.42, 6.84, 24.96], [3.56, 3.55, 24.98], [9.32, 9.51, 0.02], [5.48, 6.23, 0.03], [5.07, 8.68, 0.04], [7.38, 7.83, 0.04], [9.74, 7.07, 0.09], [6.98, 10.39, 0.09], [11.24, 11.11, 0.11], [8.83, 7.75, 24.89], [7.33, 11.78, 24.91], [11.26, 8.46, 24.91], [11.66, 11.02, 24.96], [9.34, 10.17, 24.96], [9.76, 12.63, 24.96], [6.91, 9.35, 24.98], [1.21, 9.25, 2.11], [3.6, 8.44, 2.11], [3.1, 10.91, 2.12], [-0.7, 7.6, 2.12], [-2.62, 5.96, 2.13], [1.68, 6.77, 2.13], [5.52, 10.08, 2.14], [1.69, 10.65, 4.18], [2.17, 8.17, 4.18], [-2.13, 7.34, 4.18], [4.08, 9.82, 4.18], [0.26, 6.51, 4.18], [-0.22, 8.99, 4.18], [5.99, 11.48, 4.19], [2.17, 12.04, 6.26], [2.65, 9.56, 6.24], [3.13, 7.08, 6.24], [-1.65, 8.73, 6.25], [0.25, 10.4, 6.24], [0.74, 7.9, 6.24], [4.57, 11.21, 6.26], [0.75, 11.78, 8.32], [3.15, 10.96, 8.32], [3.61, 8.47, 8.3], [5.53, 10.12, 8.31], [-0.69, 7.64, 8.31], [1.2, 9.32, 8.27], [1.69, 6.79, 8.27], [-2.15, 7.37, 10.37], [1.75, 10.67, 10.39], [6.0, 11.48, 10.38], [4.08, 9.83, 10.4], [3.64, 12.35, 10.39], [-0.24, 9.03, 10.39], [2.08, 8.2, 10.24], [2.22, 12.14, 12.42], [0.52, 10.3, 12.46], [-1.74, 8.75, 12.46], [4.51, 11.16, 12.46], [0.62, 7.88, 12.46], [3.99, 9.75, 14.52], [1.59, 8.99, 14.55], [4.5, 12.3, 14.58], [-0.74, 8.12, 14.59], [-0.35, 10.68, 14.62], [3.58, 7.21, 14.62], [2.08, 11.39, 14.64], [-1.24, 9.53, 16.66], [3.05, 8.69, 16.63], [3.55, 11.18, 16.65], [0.67, 7.88, 16.68], [5.92, 12.02, 16.67], [-1.7, 7.05, 16.69], [1.13, 10.35, 16.68], [4.49, 8.44, 18.73], [4.98, 10.93, 18.73], [2.11, 7.62, 18.73], [2.59, 10.1, 18.72], [3.07, 12.58, 18.74], [0.2, 9.27, 18.75], [0.68, 11.76, 18.76], [3.55, 7.36, 20.8], [4.03, 9.85, 20.8], [4.5, 12.33, 20.8], [1.64, 9.02, 20.81], [2.12, 11.49, 20.81], [-0.76, 8.19, 20.81], [-0.27, 10.67, 20.81], [3.09, 8.77, 22.86], [5.94, 12.08, 22.86], [1.64, 12.89, 22.87], [3.56, 11.25, 22.87], [0.68, 7.94, 22.88], [1.17, 10.4, 22.88], [-1.22, 9.6, 22.89], [4.56, 3.45, 2.11], [6.95, 2.65, 2.11], [6.44, 5.11, 2.12], [2.64, 1.8, 2.12], [0.72, 0.17, 2.13], [5.02, 0.97, 2.14], [8.86, 4.28, 2.14], [5.03, 4.85, 4.19], [5.52, 2.37, 4.19], [1.21, 1.55, 4.19], [7.42, 4.03, 4.19], [3.6, 0.71, 4.2], [3.13, 3.2, 4.19], [9.33, 5.69, 4.19], [5.51, 6.25, 6.25], [6.0, 3.77, 6.25], [6.48, 1.28, 6.25], [1.7, 2.94, 6.26], [3.61, 4.59, 6.26], [4.09, 2.11, 6.26], [7.9, 5.42, 6.26], [4.09, 6.0, 8.32], [6.48, 5.16, 8.32], [6.96, 2.68, 8.32], [8.86, 4.33, 8.32], [2.67, 1.86, 8.33], [4.57, 3.51, 8.33], [5.06, 1.02, 8.33], [1.25, 1.59, 10.38], [5.05, 4.94, 10.39], [9.38, 5.68, 10.39], [7.42, 4.07, 10.38], [6.98, 6.54, 10.42], [3.15, 3.27, 10.41], [5.51, 2.44, 10.39], [5.45, 6.47, 12.46], [6.38, 1.27, 12.4], [3.68, 4.71, 12.43], [5.99, 3.88, 12.48], [1.7, 3.0, 12.47], [7.98, 5.38, 12.48], [4.08, 2.17, 12.48], [7.37, 4.0, 14.58], [4.96, 3.15, 14.6], [7.84, 6.52, 14.61], [2.6, 2.29, 14.6], [2.98, 4.8, 14.67], [6.95, 1.53, 14.66], [5.43, 5.54, 14.63], [2.08, 3.71, 16.69], [6.4, 2.92, 16.67], [6.89, 5.39, 16.67], [4.02, 2.08, 16.68], [9.27, 6.24, 16.69], [1.64, 1.24, 16.7], [4.48, 4.55, 16.69], [7.84, 2.66, 18.74], [8.32, 5.14, 18.74], [5.46, 1.83, 18.74], [5.93, 4.31, 18.74], [6.41, 6.79, 18.75], [3.54, 3.47, 18.75], [4.02, 5.96, 18.75], [6.89, 1.57, 20.8], [7.38, 4.06, 20.81], [7.85, 6.54, 20.81], [4.98, 3.22, 20.81], [5.46, 5.7, 20.81], [2.59, 2.4, 20.82], [3.07, 4.88, 20.82], [6.44, 2.98, 22.86], [9.28, 6.29, 22.86], [4.99, 7.1, 22.87], [6.9, 5.46, 22.88], [4.02, 2.14, 22.88], [4.52, 4.61, 22.88], [2.13, 3.81, 22.89], [7.9, 9.24, 2.11], [10.29, 8.44, 2.11], [9.79, 10.91, 2.12], [5.98, 7.6, 2.12], [4.07, 5.96, 2.13], [8.36, 6.77, 2.13], [12.21, 10.07, 2.14], [8.38, 10.65, 4.18], [8.86, 8.16, 4.18], [4.56, 7.34, 4.18], [10.77, 9.82, 4.18], [6.94, 6.51, 4.19], [6.47, 8.99, 4.19], [12.68, 11.47, 4.19], [8.86, 12.04, 6.24], [9.35, 9.56, 6.24], [9.82, 7.08, 6.26], [5.04, 8.73, 6.25], [6.96, 10.38, 6.24], [7.43, 7.9, 6.25], [11.25, 11.2, 6.24], [7.44, 11.77, 8.31], [9.83, 10.94, 8.3], [10.31, 8.47, 8.32], [12.22, 10.13, 8.33], [6.01, 7.63, 8.32], [7.93, 9.29, 8.3], [8.39, 6.81, 8.34], [4.55, 7.43, 10.4], [8.43, 10.68, 10.34], [12.71, 11.58, 10.42], [10.81, 9.87, 10.39], [10.3, 12.33, 10.37], [6.54, 9.02, 10.35], [8.91, 8.2, 10.39], [8.86, 12.13, 12.4], [9.86, 7.0, 12.4], [7.14, 10.46, 12.41], [9.41, 9.59, 12.47], [5.35, 8.92, 12.45], [11.32, 11.25, 12.47], [7.55, 7.89, 12.49], [10.7, 9.82, 14.58], [8.27, 8.98, 14.59], [11.2, 12.34, 14.6], [5.92, 8.06, 14.6], [6.31, 10.62, 14.62], [10.27, 7.37, 14.68], [8.77, 11.39, 14.64], [5.44, 9.51, 16.66], [9.73, 8.72, 16.68], [10.23, 11.19, 16.67], [7.36, 7.88, 16.68], [12.61, 12.0, 16.7], [4.98, 7.02, 16.69], [7.82, 10.36, 16.68], [11.18, 8.44, 18.75], [11.66, 10.92, 18.75], [8.8, 7.62, 18.75], [9.27, 10.11, 18.74], [9.76, 12.58, 18.75], [6.88, 9.27, 18.75], [7.36, 11.76, 18.74], [10.24, 7.36, 20.81], [10.72, 9.85, 20.81], [11.19, 12.33, 20.81], [8.32, 9.02, 20.81], [8.8, 11.5, 20.81], [5.93, 8.19, 20.81], [6.42, 10.67, 20.81], [9.78, 8.77, 22.86], [12.63, 12.08, 22.86], [8.33, 12.89, 22.87], [10.24, 11.25, 22.88], [7.36, 7.94, 22.88], [7.86, 10.4, 22.88], [5.47, 9.6, 22.88], [3.02, 8.36, 12.47]]}, "run_times": ["search for forms and paths on the learned potential PET-MAD, 20 runs (107 to 273 atoms): 2 to 3,021 s each on 8 vCPUs (AMD EPYC, AMD EPYC 9755, Intel Xeon).", "search for forms and paths on the learned potential PET-MAD, 2 runs (272 to 274 atoms): 14,843 to 28,397 s each on 16 vCPUs (AMD EPYC).", "force constants on the learned potential PET-MAD, from which DFT's optimiser starts, 29 runs (272 to 273 atoms): 85 to 383 s each on 8 vCPUs (AMD EPYC, AMD EPYC 9755, Intel Xeon).", "r²SCAN relaxations of forms, paths and saddles in the DFT code, 34 runs (272 to 273 atoms): 23 to 155 s each on one H100.", "r²SCAN single point, with a search for lower electronic states, in the DFT code, 16 runs (107 to 273 atoms): 27 to 148 s each on one H100.", "PBEsol stresses of the perfect crystal, for its lattice, in the DFT code (1 atoms): 4 s on 16 vCPUs (AMD EPYC).", "PBEsol single point, with a search for lower electronic states, in the DFT code, 9 runs (107 to 273 atoms): 21 to 57 s each on one H100.", "RPBE stresses of the perfect crystal, for its lattice, in the DFT code (1 atoms): 5 s on 16 vCPUs (AMD EPYC).", "RPBE single point, with a search for lower electronic states, in the DFT code, 9 runs (107 to 273 atoms): 21 to 61 s each on one H100.", "r²SCAN single point, with a search for lower electronic states, in the DFT code (273 atoms): 1,506 s on 32 vCPUs (AMD EPYC).", "PBEsol single point, with a search for lower electronic states, in the DFT code (273 atoms): 669 s on 32 vCPUs (AMD EPYC).", "RPBE single point, with a search for lower electronic states, in the DFT code (273 atoms): 787 s on 32 vCPUs (AMD EPYC).", "r²SCAN relaxations of forms, paths and saddles in the DFT code, 12 runs (107 to 108 atoms): 187 to 1,778 s each on 8 vCPUs (AMD EPYC, AMD EPYC 9755).", "r²SCAN single point, with a search for lower electronic states, in the DFT code, 2 runs (108 atoms): 371 to 647 s each on 16 vCPUs (AMD EPYC, Intel Xeon 6975P-C).", "PBEsol single point, with a search for lower electronic states, in the DFT code (108 atoms): 311 s on 8 vCPUs (AMD EPYC).", "RPBE single point, with a search for lower electronic states, in the DFT code (108 atoms): 339 s on 8 vCPUs (AMD EPYC)."]}